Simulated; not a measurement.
{"formula": "Cs2NiP2", "space_group": "Cmcm", "property": "Bader charges", "method": {"name": "r²SCAN+rVV10, with Bader's analysis of the density", "program": "our DFT code", "known_error": "In our tests on over 100 crystals, our DFT code's and VASP's mean charges of an element differed by 0.01 e in the median, and by about 0.3 e at most, in perchlorates, where our DFT code's match a calculation with all the electrons."}, "notes": ["A Bader charge is not an oxidation state: in a salt it's usually smaller, and in an alloy it also counts how the atoms share the space.", "Our own script averages the atoms' charges, and gives any maximum of the density on a bond between two like atoms of a non-metal or metalloid to those atoms."], "caution": "The crystal's structure or ground state is in some doubt; see the notes after the results.", "structure": {"cell": {"a": 6.905, "b": 14.37, "c": 5.87}, "sites": [["Cs", "4c", 0, 0.2131, 0.25], ["Cs", "4c", 0, 0.5914, 0.25], ["Ni", "4a", 0, 0, 0], ["P", "8g", 0.1573, 0.9105, 0.25]], "relaxed_in": "r²SCAN+rVV10", "starting_structure": "a calculated one, made by putting other elements into a structure from the Materials Project or the Crystallography Open Database and relaxing it with the learned potential PET-OMat"}, "values": {"mean_charges_e": {"Cs": 0.72, "Ni": 0.07, "P": -0.75}, "mean_basin_volumes_Å3": {"Cs": 36.2, "Ni": 14.9, "P": 29.1}}, "ground_state": {"method": "r²SCAN+rVV10", "program": "our DFT code", "energy_above_hull_meV_per_atom": 0, "magnetic_order": "none"}, "notes_on_the_results": {"notes": ["The remaining notes are on the crystal's structure and ground state.", "At its size, the gap in r²SCAN+rVV10 is typically 20 to 40% too narrow, by our tests, and can be under half the real one."]}, "run_times": {"this_property": ["Our DFT code, r²SCAN+rVV10 single point with Bader charges (10 atoms, 128 k-points): 34 s on 4 vCPUs (Intel Xeon)."]}}